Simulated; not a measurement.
{"formula": "NbV2Se4", "space_group": "C2/m", "property": "effective masses", "method": {"name": "r²SCAN without spin–orbit coupling or phonons, as the bare bands' conductivity masses, averaged over each edge's carriers at 300 K", "program": "The DFT code and BoltzTraP2 26.3.1", "known_error": "We have no test on magnets, whose masses depend strongly on the functional."}, "notes": ["A carrier's mass is the harmonic mean over directions.", "The distance to the next band is the least at one k-point, among the states within 0.1 eV of the edge.", "The masses are averaged over magnetic domains.", "The moments are held in their order, which a real crystal may have lost at 300 K. Another order, even of nearly the same energy, can halve or double a heavy mass.", "The remaining notes are on the crystal's structure and ground state.", "r²SCAN can choose the wrong magnetic order, or give one to a crystal that really has none."], "caution": "Some of these results are doubtful; see the notes after them.", "structure": {"cell": {"a": 13.747, "b": 3.583, "c": 6.404, "beta": 116.27}, "sites": [["Nb", "2a", 0, 0, 0], ["V", "4i", 0.257, 0, 0.292], ["Se", "4i", 0.118, 0, 0.4512], ["Se", "4i", 0.361, 0, 0.0258]], "relaxed_in": "r²SCAN", "starting_structure": "a calculated one from the Alexandria database"}, "values": {"electron_mass_mₑ": 1.7, "electron_masses_by_direction_mₑ": {"at 12° from the normal to the ab plane": 0.94, "at 12° from a": 2.0, "along b": 4.5}, "electron_density_of_states_mass_mₑ": 3.0, "effective_density_of_conduction_states_at_300_K_per_cm3": 1.3e+20, "distance_to_the_next_conduction_band_of_its_spin_eV": 0.19, "hole_mass_mₑ": 1.1, "hole_masses_by_direction_mₑ": {"at 30° from the normal to the ab plane": 0.84, "along b": 0.87, "at 11° from [10−1]": 2.3}, "hole_density_of_states_mass_mₑ": 2.0, "effective_density_of_valence_states_at_300_K_per_cm3": 7.4e+19, "distance_to_the_next_valence_band_of_its_spin_eV": 0.03}, "ground_state": {"method": "r²SCAN", "program": "dft", "energy_above_hull_meV_per_atom": 104, "magnetic_order": "antiferromagnetic"}, "notes_on_the_results": {"notes": ["The gap of these bands, 0.19 eV, is well under HSE06's, 0.76, but HSE06 can overstate the gaps of such compounds, so either may be the nearer.", "The real crystal may be a metal, without these band edges.", "The magnetic cell is twice as large as the crystal's primitive cell. That folds the bands, so the next band can be the same one, brought from another wavevector.", "The remaining notes are on the crystal's structure and ground state.", "In its magnetic order, a distortion strains the crystal by up to 1.2% and shifts atoms by up to 0.04 Å, which is averaged out in the structure that is given.", "Calculated moments can open a gap as narrow as this crystal's in one that is really a metal, as r²SCAN's do in TaSe₂, though a real gap may also be wider."]}, "run_times": {"this_property": ["r²SCAN single point with band energies, 6 runs (14 atoms, 150 k-points, spin-polarised): from 17 s (bands at 1 k-point) to 2.8 min (bands at 261 k-points) on 16 vCPUs, summing to 4.9 min.", "BoltzTraP2, band interpolation and Boltzmann transport (14 atoms, 10 bands, 624 irreducible k-points): 17 s on 4 vCPUs (AMD EPYC).", "Together these used 80 vCPU-minutes."]}}